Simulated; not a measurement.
{"formula": "MoFe3Ir12", "space_group": "P4/mmm", "property": "band gap", "method": {"name": "HSE06, without phonons or spin–orbit coupling", "program": "dft", "known_error": "In our tests HSE06 closed several narrow gaps, of up to 0.3 eV, and an optical one of 0.75 eV. A zero can also be false where the real crystal has a lower symmetry."}, "notes": ["The remaining notes are on the crystal's structure and ground state.", "r²SCAN puts the magnetic metals Cr, Fe and Co too low in energy beside many of their compounds, so one that has been made can seem unstable, most of all where that element is among its competing phases.", "r²SCAN can give a metal moments that are too large, or that the real one lacks, and can choose the wrong order."], "caution": "The crystal's structure or ground state is in some doubt; see the notes after the results.", "structure": {"cell": {"a": 3.819, "c": 15.321}, "sites": [["Mo", "1a", 0, 0, 0], ["Fe", "1b", 0, 0, 0.5], ["Fe", "2g", 0, 0, 0.2547], ["Ir", "1c", 0.5, 0.5, 0], ["Ir", "1d", 0.5, 0.5, 0.5], ["Ir", "2h", 0.5, 0.5, 0.2507], ["Ir", "4i", 0, 0.5, 0.125], ["Ir", "4i", 0, 0.5, 0.3759]], "relaxed_in": "r²SCAN", "starting_structure": "a calculated one from the Alexandria database"}, "values": {"band_gap_eV": 0.0}, "ground_state": {"method": "r²SCAN", "program": "dft", "energy_above_hull_meV_per_atom": 15, "band_gap_eV": 0.0, "band_gap_with_spin_orbit_eV": 0.0, "magnetic_order": "antiferromagnetic", "kind_of_order_is_decided_in_this_method": false}, "notes_on_the_results": {"notes": ["The remaining notes are on the crystal's structure and ground state.", "The magnetic order is undecided, since the lowest states are too close to rank with confidence.", "In its magnetic order, a distortion strains the crystal by up to 0.3%, which is averaged out in the structure that is given."]}, "run_times": {"this_property": ["HSE06 single point with band energies (32 atoms, 18 k-points, bands at 9 k-points, spin-polarised): 95 s on 32 vCPUs (Intel Xeon).", "HSE06 single point (32 atoms, 18 k-points, spin-polarised): 2.4 min on 16 vCPUs (Intel Xeon).", "Together these used 89 vCPU-minutes."]}}